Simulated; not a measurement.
{"series": "Ru(acac)3* → Ru(CH3C(O)CC(CH3)O)(acac)2* + H* (acac is acetylacetonate, C5H7O2) on RuAl(100)", "what_changes": "the layer that covers the face", "about": "These values are gathered from the members' own records, and the series may have further members that aren't given here. A pair of members is compared in the methods that have both. The methods disagree on it if two put it in opposite orders, each by more than any stated margin, and it's otherwise too close to tell if one is within that margin. Signs are counted likewise. A percentage is null where the mean size is within the margin. Agreement between methods doesn't show that they're right.", "quantities": [{"quantity": "the top above the free molecule, in eV", "methods_and_checks": ["Plane-wave PAW DFT. rev-vdW-DF2 made the structures and vibrations, from starts that learned potentials proposed, and r²SCAN+rVV10, optB88-vdW and RPBE are single points on those structures. optB88-vdW is close kin to rev-vdW-DF2, so their agreement shows little. RPBE has no dispersion, so it binds large fragments too weakly, to the slab and to each other. A star marks what is adsorbed. Energies are electronic, with no zero-point energy unless they say so. PET-MAD ran with D3 dispersion. A covered cell keeps its whole layer, and no barrier to getting through that is counted. Against 15 barriers of small molecules on Ru, Rh, Ir and NiAl, derived from measurements (three are those of functionals that match molecular beams, one of them RPBE), the mean absolute error was 0.41 eV (46% of the mean size) in rev-vdW-DF2, 0.50 (55%) in r²SCAN+rVV10, 0.35 (39%) in optB88-vdW and 0.16 (18%) in RPBE. On average rev-vdW-DF2 put the 7 from the gas 0.56 eV (77%) too low, the 5 splittings on the surface 0.29 eV (31%) too low and the 3 recombinations 0.28 eV (22%) too high. In rev-vdW-DF2, 29 differences between them of over 0.2 eV (0.87 on average) were 58% off, and 86% had the right sign. So rev-vdW-DF2 missed our pass mark (0.2 eV and 25%, with differences under 50% off and 85% right in sign). RPBE met it. Trends between faces are barely tested. No measured case had a halogen, a precursor or a large ligand, or was on Mo or a silicide. That check is of clean faces. Among spectators only two values were checked, water's binding among O on Ru and CO's barrier to burning among O on Rh (with 0.44 of a layer, against the measured 0.5), and the mean absolute error was 0.18 eV (20% of the mean size) in rev-vdW-DF2, 0.33 (37%) in r²SCAN+rVV10, 0.18 (21%) in optB88-vdW and 0.27 (30%) in RPBE. These are too few for a pass."], "members": [{"member": "none", "rev-vdW-DF2": -1.51, "r²SCAN+rVV10": -1.1, "optB88-vdW": -1.81, "RPBE": 2.16}, {"member": "acac*, 2 in the cell, or 1.2 a nm² (acac is acetylacetonate, C5H7O2)", "note": "Its own record lists doubts.", "rev-vdW-DF2": -1.51, "r²SCAN+rVV10": -1.39, "optB88-vdW": -1.97, "RPBE": 2.34}, {"member": "CH3CH(CH2)CH3*, 3 in the cell, or 1.9 a nm² (CH3CH(CH2)CH3 is isobutyl, C4H9)", "note": "Its own record lists doubts.", "rev-vdW-DF2": -1.4, "r²SCAN+rVV10": -1.26, "optB88-vdW": -1.89, "RPBE": 2.32}, {"member": "CH3*, 4 in the cell, or 2.5 a nm²", "note": "Its own record lists doubts.", "rev-vdW-DF2": -1.53, "r²SCAN+rVV10": -1.41, "optB88-vdW": -1.91, "RPBE": 1.97}, {"member": "C2H5*, 7 in the cell, or 4.3 a nm²", "rev-vdW-DF2": 1.5, "r²SCAN+rVV10": 1.43, "optB88-vdW": 1.09, "RPBE": 6.37}, {"member": "H*, 18 in the cell, or 11.2 a nm²", "note": "Its own record lists doubts.", "r²SCAN+rVV10": -2.64, "optB88-vdW": -2.92, "RPBE": 1.47}, {"member": "Al*, 24 in the cell, or 14.9 a nm²", "note": "Its own record lists doubts.", "r²SCAN+rVV10": -2.49, "optB88-vdW": -2.34, "RPBE": 0.73}, {"member": "Ru*, 36 in the cell, or 22.3 a nm²", "note": "Its own record lists doubts.", "rev-vdW-DF2": -6.24, "r²SCAN+rVV10": -6.33, "optB88-vdW": -6.04, "RPBE": -1.92}]}]}